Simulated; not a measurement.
{"formula": "AcHF4", "space_group": "Cmcm", "property": "orbital make-up of the electronic states", "method": {"name": "r²SCAN, with Löwdin's projections of the states", "program": "our DFT code", "known_error": "In our tests on 61 crystals, our DFT code and VASP agreed within 0.05 eV on a centre and 1 point on a share nine times in ten, but another choice of orbitals often changes a share by 10 to 60% of itself, and typically moves a centre by 0.1 eV, or by 0.3 for an early metal's d and 0.7 for a metal's p."}, "notes": ["Our DFT code projects the states on free atoms' orbitals, made orthogonal by Löwdin's method, and our own script averages over energy, so counts and shares are approximate.", "A shell's centre is the mean energy of the middle 80% of its filled states, over all its element's atoms, and its marks are the means around their 10% and 90% points. Its count includes its share of the bonds, so a formally empty shell has one too.", "What a shell has below the lowest energy that is counted, as in the 2s bands of N, O and F, is left out, so its count can be short.", "Energies are from the valence-band top, and states are counted down to −12 eV. A shell may have gaps between its marks, so its centre is a mean and needn't be a level. Weight in a distant band can pull a mark far out, and the centre too.", "The shares of the highest filled and the lowest empty state are means over any states that are degenerate with them. Those within 0.3 eV can differ, since a flatter band nearby can outweigh that state.", "The d shell of Ac is wide enough to take in part of the neighbours' states, so its weight in the filled states can be too high.", "The f shell of Ac is empty in the free atom, so its count is mixed in from other states, and its weight in the filled states depends much on the projection.", "r²SCAN puts the empty f levels of Ac too low, so their share of the lowest empty states can be too high.", "The values leave out spin–orbit coupling.", "The remaining notes are on the crystal's structure and ground state.", "The gap of a halide in r²SCAN is typically 25 to 35% too narrow, by our tests.", "With spin–orbit coupling a gap in r²SCAN is usually too narrow, so it needn't be nearer the real one than the gap without."], "caution": "Some of these results are doubtful; see the notes after them.", "structure": {"cell": {"a": 4.053, "b": 12.926, "c": 7.344}, "sites": [["Ac", "4c", 0, 0.2283, 0.25], ["H", "4c", 0, 0.9558, 0.25], ["F", "4c", 0, 0.0363, 0.25], ["F", "4c", 0, 0.8588, 0.25], ["F", "8f", 0, 0.3184, 0.5532]], "relaxed_in": "r²SCAN", "starting_structure": "a calculated one from the Alexandria database"}, "values": {"filled_shells": {"Ac 6d": {"electrons_per_atom": 0.8, "centre_eV": -1.68, "lower_mark_eV": -3.4, "upper_mark_eV": -0.9}, "Ac 5f": {"electrons_per_atom": 0.4, "centre_eV": -1.19, "lower_mark_eV": -3.6, "upper_mark_eV": -0.4}, "H 1s": {"electrons_per_atom": 0.3, "centre_eV": -5.09, "lower_mark_eV": -5.7, "upper_mark_eV": -5.0}, "F 2p": {"electrons_per_atom": 5.6, "centre_eV": -1.04, "lower_mark_eV": -3.2, "upper_mark_eV": -0.2}}, "shares_within_0.3_eV_of_the_valence_band_top_percent": {"F 2p": 96, "Ac 5f": 1, "the rest": 3}, "shares_within_0.3_eV_of_the_conduction_band_bottom_percent": {"Ac 6d": 9, "H 1s": 7, "Ac 5f": 4, "F 2p": 2, "the rest": 78}, "shares_of_the_highest_filled_state_percent": {"F 2p": 97, "the rest": 2}, "shares_of_the_lowest_empty_state_percent": {"Ac 6d": 8, "H 1s": 6, "Ac 5f": 4, "F 2p": 1, "the rest": 82}}, "ground_state": {"method": "r²SCAN", "program": "our DFT code", "energy_above_hull_meV_per_atom": 67, "magnetic_order": "none"}, "notes_on_the_results": {"notes": ["The rest of the states lies in shells that aren't named, such as most elements' outer s, or in no orbital, as between the atoms. At the conduction-band bottom it is so large that the named shells are a poor description. Most metals' empty p shells aren't projected on, so their neighbours' counts and shares take in part of that weight.", "The remaining notes are on the crystal's structure and ground state.", "The crystal's relaxation began in space group P2_1/m with 12 atoms in the primitive cell, and ended within 0.03 Å of the higher symmetry of space group Cmcm."]}, "run_times": {"this_property": ["Our DFT code, r²SCAN single point with density of states (12 atoms, 112 k-points, 1,008-point k-mesh for the density of states): 57 s on 16 vCPUs (Intel Xeon)."]}}